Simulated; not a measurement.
{"formula": "RbBr", "space_group": "Fm-3m", "property": "the electronic and static permittivities, Born charges and optical vibrations at Γ", "method": {"name": "a repeat of the dielectric response, starting from the crystal as relaxed in r²SCAN+rVV10", "program": "VASP 6.6.1", "run_in": "r²SCAN+rVV10", "the_first_calculation_was_run_in": "r²SCAN+rVV10", "as_run": ["VASP calculated the response to a field from finite fields, and the vibrations at Γ from displacements in r²SCAN+rVV10, for the crystal as our DFT code relaxed it."], "by_quantity": ["birefringence: r²SCAN+rVV10, of the electrons alone, at long wavelengths; in size", "refractive index: r²SCAN+rVV10, of the electrons alone, at long wavelengths"], "the_first_calculation_in_general": "Perturbation theory gives the electronic permittivity and, except in most magnets, the Born charges. Where it can't take the ground state's functional, another stands in. Harmonic vibrations give the ions' part. Against measurements, r²SCAN's electronic permittivity was typically 5% off (HSE06's 2%), at worst 31% high or 66% low, and the top frequency 3%. Across 120 crystals, r²SCAN's static permittivity was typically 4% off below 20, and 21% above. Our DFT code gives the electrons' response and force constants. A repeat uses VASP. Our own scripts take slopes where runs give only forces or Berry phases, impose symmetry and sum rules, find the modes, and apply Gonze and Lee's formulas.", "caveats": ["VASP's response to a field is on a fixed k-mesh, and unlike our DFT code's has no test of its own error."]}, "notes": ["VASP calculated the response to a field from finite fields, and the vibrations at Γ from displacements in r²SCAN+rVV10, for the crystal as our DFT code relaxed it.", "VASP's response to a field is on a fixed k-mesh, and unlike our DFT code's has no test of its own error. We set its finite fields up to 2.5 times as strong as those from which VASP warns of tunnelling."], "values": {"electronic_permittivity": 2.46, "static_permittivity": 4.5, "refractive_index": 1.568, "birefringence": 0, "lowest_optical_vibration_at_Γ_in_cm⁻¹": 96, "highest_vibration_at_Γ_without_the_longitudinal_shift_in_cm⁻¹": 96, "highest_vibration_at_Γ_with_the_longitudinal_shift_in_cm⁻¹": 130}, "structure": {"cell": {"a": 6.847}, "sites": [["Rb", "4a", 0, 0, 0], ["Br", "4b", 0.5, 0.5, 0.5]], "relaxed_in": "r²SCAN+rVV10", "starting_structure": "a measured one from the Crystallography Open Database"}, "notes_on_the_results": {"notes": ["Electronic permittivity ε∞, with the ions held: 2.46. Well below the gap and above the vibrations, the mean gives a refractive index of 1.568.", "Born charges in e, as means over directions: Rb +1.12, Br −1.12.", "Static permittivity, with the ions free and the cell held: 4.48. The ions' part comes from the vibration at 96 cm⁻¹, whose kinetic energy is 52% Br and 48% Rb.", "Optical vibrations at Γ, without the longitudinal shift, in cm⁻¹: 96* (×3). Those marked * are infrared-active. With the field that a long polar wave brings, the highest frequency in any direction is 130 cm⁻¹."]}, "run_times": {"this_calculation": ["VASP, r²SCAN+rVV10 finite-field permittivity and Born charges with their ground state (2 atoms, 4×4×4 k-mesh): 5.0 min on 16 vCPUs (AMD EPYC).", "VASP, r²SCAN+rVV10 forces in one displaced cell for Γ phonons, 2 runs (2 atoms, 5×5×5 k-mesh): 34 s each on 16 vCPUs (AMD EPYC).", "Together these used 98 vCPU-minutes."]}}